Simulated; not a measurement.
{"formula": "Zr2TiTe6", "space_group": "C2/m", "property": "electric field gradients and quadrupole couplings", "method": {"name": "r²SCAN+rVV10", "program": "dft", "known_error": "In our tests on 74 crystals, 83 quadrupole couplings of various elements lay typically 10% from the measured ones, and within 25% four times in five, though small ones can be far off."}, "notes": ["The gradients are for atoms at rest. Vzz is the tensor's principal value of largest size. A coupling is the size of eQVzz/h, for the isotope's tabulated quadrupole moment Q (Stone, IAEA, INDC(NDS)-0833, 2021). A site's number counts its element's sites in the structure's order.", "Spin–orbit coupling is left out, which can move the gradients at and beside Te. In our tests it moved some heavy elements' by next to nothing, and Bi's in Bi₂Se₃ by over half."], "caution": "Some of these results are doubtful; see the notes after them.", "structure": {"cell": {"a": 15.026, "b": 3.92, "c": 9.538, "beta": 107.63}, "sites": [["Zr", "4i", 0.3342, 0, 0.6692], ["Ti", "2a", 0, 0, 0], ["Te", "4i", 0.0203, 0, 0.3015], ["Te", "4i", 0.3116, 0, 0.3554], ["Te", "4i", 0.3638, 0, 0.9816]], "relaxed_in": "r²SCAN+rVV10", "starting_structure": "a calculated one from the Alexandria database"}, "values": {"sites": {"Zr": {"Vzz_1e21_V_per_m2": -4.48, "asymmetry": 0.05, "isotope": "91Zr", "quadrupole_coupling_size_MHz": 19.1, "highest_NQR_line_MHz": 5.71}, "Ti": {"Vzz_1e21_V_per_m2": -2.44, "asymmetry": 0.08, "Vzz_axis": "at 47° to its shortest bond (to Te)", "isotope": "49Ti", "quadrupole_coupling_size_MHz": 14.6, "highest_NQR_line_MHz": 3.12}, "Te1": {"Vzz_1e21_V_per_m2": 6.41, "asymmetry": 0.65}, "Te2": {"Vzz_1e21_V_per_m2": -1.9, "asymmetry": 0.42}, "Te3": {"Vzz_1e21_V_per_m2": -7.66, "asymmetry": 0.68}}}, "ground_state": {"method": "r²SCAN+rVV10", "program": "dft", "energy_above_hull_meV_per_atom": 12, "magnetic_order": "none"}, "notes_on_the_results": {"notes": ["At Zr, Te1, Te2 and Te3, a coarser mesh of k-points may change the gradient by up to a quarter, or by 0.04 × 10²¹ V/m² where it is small."]}, "run_times": {"this_property": ["r²SCAN+rVV10 single point with electric field gradients, 2 runs (9 atoms): 26 s (768 k-points) and 50 s (1,620 k-points) on 16 vCPUs (AMD EPYC)."]}}